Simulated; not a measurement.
{"formula": "Ta3W5", "space_group": "P4/mmm", "property": "optical response and colour of a metal", "method": {"name": "r²SCAN", "program": "dft", "known_error": "In our tests on 21 metals, its reflectance near 633 nm missed the measured one by 4 percentage points in the median, but by 19 to 28 in copper, TiN and AuAl₂, and in an earlier test by 38 in VN."}, "notes": ["The spectrum is that of independent particles, without local fields or spin–orbit coupling. The free electrons' damping isn't calculated, but taken as 0.1 eV. The transitions between bands are smeared by 0.1 eV, and their lifetimes, which would smooth peaks and dips, are left out.", "A reflectance is a flat surface's at normal incidence, and the colour is that of its mirror reflection in daylight. They and ε are means over polarisations. The film is free-standing and has that mean ε, and the sunlight is AM1.5G. The sphere is far smaller than the wavelength, and a value for a range is a mean over photon energy.", "The lowest plasmon is taken as the first energy at which ε₁ rises through zero with an ε₂ under 2, or under 5 if that zero is sharp."], "structure": {"cell": {"a": 3.205, "c": 12.91}, "sites": [["Ta", "1a", 0, 0, 0], ["Ta", "2h", 0.5, 0.5, 0.3752], ["W", "1b", 0, 0, 0.5], ["W", "2g", 0, 0, 0.2457], ["W", "2h", 0.5, 0.5, 0.1279]], "relaxed_in": "r²SCAN", "starting_structure": "a guess, made by putting other elements into another crystal's structure, and relaxing or resizing it with learned potentials"}, "values": {"unscreened_plasma_energy_of_free_electrons_eV": 6.55, "least_unscreened_plasma_energy_over_polarisations_eV": 5.51, "polarisation_of_plasmon_and_onset": "across c", "lowest_plasmon_eV": null, "interband_onset_eV": null, "reflectance_percent": {"450 nm": 52, "550 nm": 54, "633 nm": 57, "650 nm": 57}, "permittivity_at_633_nm": {"ε1": -0.57, "ε2": 24}, "interband_ε2": {"0.5 eV": 56, "0.75 eV": 39, "1 eV": 25, "1.25 eV": 26, "1.5 eV": 27, "2 eV": 23, "3 eV": 19, "5 eV": 19}, "plasmonic_quality_−ε1/ε2_at_633_nm": 0.02, "colour_CIELAB": {"L*": 79, "a*": 1, "b*": 2, "C*": 3}, "sunlight_absorbed_by_an_opaque_piece_percent": 38, "daylight_through_a_10_nm_film_percent": 20, "width_of_hyperbolic_range_eV": 0.0, "absorption_of_a_small_sphere_in_water_um2_per_um3": {"400 to 700 nm": 12, "700 to 1350 nm": 4.8}, "mean_interband_ε2_from_800_to_2500_nm": 32}, "ground_state": {"method": "r²SCAN", "program": "dft", "energy_above_hull_meV_per_atom": 0, "magnetic_order": "none"}, "notes_on_the_results": {"notes": ["The free electrons' plasma energy is 6.55 eV (7.0 across c and 5.5 along c). The plasmon is given for light polarised across c, where the crystal conducts best. That polarisation's ε₁ first rises through zero at 1.98 eV, but with an ε₂ of 23 that is too damped to count as a plasmon. That polarisation has no plasmon up to 24 eV.", "Up to 8 eV, the mean ε₂ of the transitions between bands has a local peak of 23 at 5.3 eV. For light polarised across c, the ε₂ of the transitions between bands is already over 1 at 0.3 eV, the lowest energy that is looked at, so no onset is given.", "The absorption of a small sphere of it in water has no strong, clear peak between 0.5 and 5 eV, but rises to 24 μm² per μm³ by 5 eV. The sphere's plasmon needs ε₁ near −3.5 and a small ε₂.", "From 1.99 eV to 2.11 eV, ε₁ is negative for one polarisation and positive for another. But to count as hyperbolic it has to be larger in size than ε₂ in both, and no such range is 0.05 eV wide. Within that stretch it comes nearest at 2.08 eV, where ε is 0.36 + 23i across c and −0.39 + 22i along c."]}, "run_times": {"this_property": ["r²SCAN single point with independent-particle optics (8 atoms, 484 k-points, 80 empty bands, k·p interpolation between the k-points): 18 min on 4 vCPUs (AMD EPYC)."]}}